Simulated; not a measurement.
{"formula": "Ga17Al12", "space_group": "I-43m", "property": "plasma frequency and Fermi velocity", "method": {"name": "r²SCAN", "program": "The DFT code and BoltzTraP2 26.3.1", "known_error": "In our tests on 28 metals, its plasma frequencies missed the measured ones by 13% in the median and were mostly too high, most of all in the magnets Fe and FeSn, at 1.7 and 2.6 times the measured."}, "notes": ["BoltzTraP2 interpolated the bands from 1925 irreducible k-points. The sums over the Fermi surface are at 300 K, without spin–orbit coupling. The plasma frequency is Drude's, unscreened. All electrons are taken to have one mean free path λ, which isn't calculated. Correlations that make electrons heavier are left out."], "values": {"plasma_frequency_eV": 6.27, "rms_fermi_velocity_1e5_m_per_s": 7.85, "resistivity_times_mean_free_path_1e-16_ohm_m2": 10.9}, "structure": {"cell": {"a": 10.011}, "sites": [["Ga", "2a", 0, 0, 0], ["Ga", "8c", 0.1571, 0.1571, 0.1571], ["Ga", "24g", 0.1387, 0.1387, 0.4426], ["Al", "24g", 0.0967, 0.0967, 0.7084]], "relaxed_in": "r²SCAN", "starting_structure": "a calculated one from the Alexandria database"}, "ground_state": {"method": "r²SCAN", "program": "dft", "energy_above_hull_meV_per_atom": 109, "magnetic_order": "none"}, "notes_on_the_results": {"notes": ["On their own k-mesh, these sums have 0.42 states per eV and atom at the Fermi level."]}, "run_times": {"this_property": ["r²SCAN single point with band energies, 14 runs (29 atoms, 5×5×5 k-mesh): from 11 s (bands at 16 k-points) to 4.5 min (bands at 963 k-points) on 16 vCPUs, summing to 21 min.", "BoltzTraP2, band interpolation and Boltzmann transport, 7 runs (29 atoms, 11 bands): from 15 s (56 irreducible k-points) to 66 s (1,925 irreducible k-points) on 4 vCPUs (Intel Xeon), summing to 3.0 min.", "Together these used 5.7 vCPU-hours."]}}